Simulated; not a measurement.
{"formula": "BaCuSiTe3", "space_group": "Pc", "property": "spin–orbit splittings at the band edges", "method": {"name": "r²SCAN with spin–orbit coupling", "program": "dft", "known_error": "In our tests on 11 semiconductors with no atom heavier than tellurium, r²SCAN's split-off energies were typically 5% under the measured ones (in Carrier and Wei, arXiv:cond-mat/0403409), while its gaps are usually too narrow, and its spin splittings have had only one test against measurement (Sakano et al., arXiv:1205.3005)."}, "notes": ["The bands, and so the gap, were made self-consistent with spin–orbit coupling, with no atom moved.", "Coordinates of k are in the reciprocal axes of the conventional cell.", "The remaining notes are on the crystal's structure and ground state.", "r²SCAN+rVV10 puts Cu's and Ag's filled d levels too high, so such a compound's gap is typically 0.6 to 1.1 eV too narrow, and can close.", "With spin–orbit coupling a gap in r²SCAN+rVV10 is usually too narrow, so it needn't be nearer the real one than the gap without."], "caution": "The crystal's structure or ground state is in some doubt; see the notes after the results.", "structure": {"cell": {"a": 7.531, "b": 8.872, "c": 13.092, "beta": 121.74}, "sites": [["Ba", "2a", 0, 0.1275, 0], ["Ba", "2a", 0.3449, 0.3543, 0.4886], ["Cu", "2a", 0.6324, 0.4996, 0.8875], ["Cu", "2a", 0.8081, 0.1687, 0.6939], ["Si", "2a", 0.0887, 0.3537, 0.6963], ["Si", "2a", 0.341, 0.1674, 0.8032], ["Te", "2a", 0.1006, 0.0373, 0.2947], ["Te", "2a", 0.2947, 0.4246, 0.1929], ["Te", "2a", 0.4977, 0.0433, 0.6936], ["Te", "2a", 0.5876, 0.2866, 0.0041], ["Te", "2a", 0.819, 0.2508, 0.4914], ["Te", "2a", 0.8883, 0.4361, 0.7949]], "relaxed_in": "r²SCAN+rVV10", "starting_structure": "a calculated one from the Open Quantum Materials Database"}, "values": {"r²SCAN_gap_without_the_coupling_eV": 1.67, "r²SCAN_gap_with_the_coupling_eV": 1.5, "valence_top_at": "near k = (0.02, 0, 0)", "conduction_bottom_at": "near k = (0.5, 0.38, 0)", "valence_spin_splitting_meV": 9, "valence_spin_splitting_coefficient_α_eV_Å": 0.26, "conduction_spin_splitting_meV": 25, "conduction_spin_splitting_coefficient_α_eV_Å": 0.17}, "measured": ["Measured on CuBaSiTe3 (monoclinic): band gap 1.65 eV."], "ground_state": {"method": "r²SCAN+rVV10", "program": "dft", "energy_above_hull_meV_per_atom": 14, "magnetic_order": "none"}, "notes_on_the_results": {"notes": ["Without the coupling, neither edge is a threefold level that lies clear of the other bands, so no split-off energy is given.", "Spins at the valence edge: the band's two branches lie 9.3 meV apart. The edge lies 0.020 Å⁻¹ from Γ, where time reversal makes them meet, and 1.4 meV higher than the band there. Near Γ they part by 2αk, with a linear coefficient α of 0.26 eV Å roughly along [1 0 0] and next to nothing across it. The spins keep mostly to one axis, along [0 1 0]. Their component along it makes up 100% of their squared length, with each direction of k weighted by its splitting squared. Rashba's pattern makes up 46% of the spins' squared length, with the same weights.", "Spins at the conduction edge: the band's two branches lie 25 meV apart. The edge lies 0.089 Å⁻¹ from the zone-boundary point k = (0.5, 0.5, 0), where time reversal makes them meet, and 11 meV lower than the band there. Near that point they part by 2αk, with a linear coefficient α of 0.17 eV Å along [0 1 0], 0.10 along [1 0 2], and next to nothing at right angles to both. The spins turn the opposite way to k as k goes round the point, in Dresselhaus's pattern. Their component along any one axis makes up at most 74% of their squared length, with each direction of k weighted by its splitting squared. Rashba's pattern makes up 8% of the spins' squared length, with the same weights.", "The remaining notes are on the crystal's structure and ground state.", "The ground state's band edges weren't searched for again with spin–orbit coupling, so its gap with that may be too wide."]}, "run_times": {"this_property": ["r²SCAN single point, 2 runs (24 atoms): 45 s (12 k-points) and 73 s (60 k-points) on 4 vCPUs (Intel Xeon).", "r²SCAN single point with band energies (24 atoms, 12 k-points, bands at 60 k-points): 67 s on 16 vCPUs (AMD EPYC).", "r²SCAN single point with band energies (24 atoms, 12 k-points, bands at 47 k-points): 1.8 min on 4 vCPUs (AMD EPYC 9R45).", "r²SCAN+SOC single point with band energies (24 atoms, 12 k-points, with a search for the band edges over many further k-points): 5.5 min on 16 vCPUs (AMD EPYC).", "Together these used 2.0 vCPU-hours."]}}